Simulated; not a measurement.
{"series": "Loss of iPr from M(iPr)Cl2 as a radical, in the gas", "what_changes": "the central atom, M", "about": "These values are gathered from the members' own records, and the series may have further members that aren't given here. A pair of members is compared in the methods that have both. The methods disagree on it if two put it in opposite orders, each by more than any stated margin, and it's otherwise too close to tell if one is within that margin. Signs are counted likewise. A percentage is null where the mean size is within the margin. Agreement between methods doesn't show that they're right.", "quantities": [{"quantity": "the reaction's enthalpy at 298 K, in kJ/mol", "methods_and_checks": [{"for": ["Sc(iPr)Cl2", "Y(iPr)Cl2"], "about": "Single points, in Gaussian bases, on PBE0-D3(BJ) structures, with shared vibrational and spin–orbit terms. CCSD(T) is in a triple-zeta basis, with MP2's correction to quadruple zeta. A member may never have been made. The check that follows covers only the members that are marked as within it. On 30 measured transition metals' bond enthalpies (nearly all to F, Cl or methyl, and none of them to Zr or Hf), ωB97M-V is off by a mean of 18 kJ/mol (4.8%), and passes the marks that were set beforehand."}, {"for": ["B(iPr)Cl2", "Al(iPr)Cl2", "Ga(iPr)Cl2", "In(iPr)Cl2", "P(iPr)Cl2", "As(iPr)Cl2", "Sb(iPr)Cl2", "Bi(iPr)Cl2"], "about": "Single points, in Gaussian bases, on PBE0-D3(BJ) structures, with shared vibrational and spin–orbit terms. CCSD(T) is in a triple-zeta basis, with MP2's correction to quadruple zeta. A member may never have been made. The check that follows covers only the members that are marked as within it. On 36 measured main-group bond enthalpies (nearly all to H, halogens or alkyls, and none of them to Ga or In), ωB97M-V is off by a mean of 10 kJ/mol (3.1%), and passes the marks that were set beforehand."}], "members": [{"member": "Sc(iPr)Cl2", "ωB97M-V": 254.7, "PBE0-D3(BJ)": 250.9, "r²SCAN-D4": 245.7, "ωB97M(2)": 262.2, "CCSD(T)": 274.0}, {"member": "Y(iPr)Cl2", "ωB97M-V": 261.1, "PBE0-D3(BJ)": 244.9, "r²SCAN-D4": 238.8, "ωB97M(2)": 252.8, "CCSD(T)": 260.4}, {"member": "B(iPr)Cl2", "ωB97M-V": 420.6, "PBE0-D3(BJ)": 395.8, "r²SCAN-D4": 372.7, "ωB97M(2)": 421.9, "CCSD(T)": 414.2}, {"member": "Al(iPr)Cl2", "ωB97M-V": 313.7, "PBE0-D3(BJ)": 288.3, "r²SCAN-D4": 273.1, "ωB97M(2)": 311.7, "CCSD(T)": 309.0}, {"member": "Ga(iPr)Cl2", "ωB97M-V": 279.8, "PBE0-D3(BJ)": 267.4, "r²SCAN-D4": 253.3, "ωB97M(2)": 289.3, "CCSD(T)": 291.9}, {"member": "In(iPr)Cl2", "ωB97M-V": 228.9, "PBE0-D3(BJ)": 214.0, "r²SCAN-D4": 198.9, "ωB97M(2)": 235.0, "CCSD(T)": 234.4}, {"member": "P(iPr)Cl2", "note": "It's within the check.", "ωB97M-V": 280.5, "PBE0-D3(BJ)": 263.8, "r²SCAN-D4": 245.0, "ωB97M(2)": 287.2, "CCSD(T)": 280.6}, {"member": "As(iPr)Cl2", "note": "It's within the check.", "ωB97M-V": 244.6, "PBE0-D3(BJ)": 236.3, "r²SCAN-D4": 219.8, "ωB97M(2)": 257.2, "CCSD(T)": 253.2}, {"member": "Sb(iPr)Cl2", "note": "It's within the check.", "ωB97M-V": 223.2, "PBE0-D3(BJ)": 216.0, "r²SCAN-D4": 199.5, "ωB97M(2)": 234.9, "CCSD(T)": 232.7}, {"member": "Bi(iPr)Cl2", "ωB97M-V": 188.6, "PBE0-D3(BJ)": 184.5, "r²SCAN-D4": 169.2, "ωB97M(2)": 200.5, "CCSD(T)": 200.8}], "agreement": {"margin": 4.0, "all methods": {"on_each_member's_sign": {"agree": 10, "disagree": 0}, "on_each_pair's_order": {"agree": 40, "disagree": 2, "too_close_to_tell": 3}}, "PBE0-D3(BJ) against ωB97M-V": {"on_each_member's_sign": {"agree": 10, "disagree": 0}, "on_each_pair's_order": {"agree": 42, "disagree": 1, "too_close_to_tell": 2}, "mean_difference": -13.4, "mean_absolute_difference_as_percent_of_the_mean_size": 5.0, "mean_absolute_difference_in_changes_between_members_as_percent_of_their_mean_size": 13.4}, "r²SCAN-D4 against ωB97M-V": {"on_each_member's_sign": {"agree": 10, "disagree": 0}, "on_each_pair's_order": {"agree": 41, "disagree": 1, "too_close_to_tell": 3}, "mean_difference": -28.0, "mean_absolute_difference_as_percent_of_the_mean_size": 10.4, "mean_absolute_difference_in_changes_between_members_as_percent_of_their_mean_size": 18.9}, "ωB97M(2) against ωB97M-V": {"on_each_member's_sign": {"agree": 10, "disagree": 0}, "on_each_pair's_order": {"agree": 41, "disagree": 2, "too_close_to_tell": 2}, "mean_difference": 5.7, "mean_absolute_difference_as_percent_of_the_mean_size": 2.9, "mean_absolute_difference_in_changes_between_members_as_percent_of_their_mean_size": 11.3}, "CCSD(T) against ωB97M-V": {"on_each_member's_sign": {"agree": 10, "disagree": 0}, "on_each_pair's_order": {"agree": 42, "disagree": 1, "too_close_to_tell": 2}, "mean_difference": 5.55, "mean_absolute_difference_as_percent_of_the_mean_size": 2.9, "mean_absolute_difference_in_changes_between_members_as_percent_of_their_mean_size": 14.4}}}, {"quantity": "the length of the bond that breaks, in Å", "methods_and_checks": ["Relaxed in PBE0-D3(BJ), in the DFT code. On 33 measured gas-phase bond lengths, PBE0-D3(BJ) is off by a mean of 0.009 Å (0.5%), and passes the marks that were set beforehand."], "members": [{"member": "Sc(iPr)Cl2", "PBE0-D3(BJ)": 2.122}, {"member": "Y(iPr)Cl2", "PBE0-D3(BJ)": 2.266}, {"member": "B(iPr)Cl2", "PBE0-D3(BJ)": 1.562}, {"member": "Al(iPr)Cl2", "PBE0-D3(BJ)": 1.95}, {"member": "Ga(iPr)Cl2", "PBE0-D3(BJ)": 1.958}, {"member": "In(iPr)Cl2", "PBE0-D3(BJ)": 2.164}, {"member": "P(iPr)Cl2", "PBE0-D3(BJ)": 1.849}, {"member": "As(iPr)Cl2", "PBE0-D3(BJ)": 1.977}, {"member": "Sb(iPr)Cl2", "PBE0-D3(BJ)": 2.17}, {"member": "Bi(iPr)Cl2", "PBE0-D3(BJ)": 2.265}]}]}